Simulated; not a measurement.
{"formula": "RbMnF3", "space_group": "Pm-3m", "property": "the electronic permittivity and Born charges in a chosen functional, on the same structure", "method": {"name": "the electrons' response, starting from the crystal as relaxed in r²SCAN+U (U = 1.7 eV on Mn)", "program": "our DFT code", "settings": {"functional": "hse06"}, "run_in": "HSE06", "as_run": ["Our DFT code calculated the response to a field by perturbation theory in HSE06, on the structure from r²SCAN+U, in its magnetic order."], "by_quantity": ["birefringence: HSE06, on the structure from r²SCAN+U, of the electrons alone, at long wavelengths; in size", "electronic permittivity: HSE06, on the structure from r²SCAN+U", "refractive index: HSE06, on the structure from r²SCAN+U, of the electrons alone, at long wavelengths"], "in_general": "Perturbation theory in the chosen functional, with no U, gives the electrons' response to a uniform field, with local fields and exchange and correlation. The structure and magnetic order stay the ground state's, so a difference between functionals is the electrons' alone. Against about 20 crystals' measurements, the mean permittivity in PBEsol was typically 10% high, in r²SCAN 4% high and in HSE06 2% off, more at narrow gaps. Our DFT code, or in a repeat VASP, gives the permittivity and the Born charges, and our own scripts impose the crystal's symmetry and the charges' sum rule, and take square roots for the indices."}, "structure": {"cell": {"a": 4.244}, "sites": [["Rb", "1a", 0, 0, 0], ["Mn", "1b", 0.5, 0.5, 0.5], ["F", "3c", 0, 0.5, 0.5]], "relaxed_in": "r²SCAN+U (U = 1.7 eV on Mn)", "starting_structure": "a calculated one from the Materials Project"}, "values": {"electronic_permittivity_in_HSE06": 2.26, "refractive_index_in_HSE06": 1.503, "birefringence_in_HSE06": 0}, "notes_on_the_results": {"notes": ["Our DFT code calculated the response to a field by perturbation theory in HSE06, on the structure from r²SCAN+U, in its magnetic order.", "Electronic permittivity ε∞, with the ions held: 2.26. Well below the gap and above the vibrations, the mean gives a refractive index of 1.503.", "Born charges in e, as means over directions: Rb +1.25, Mn +2.38, F −1.21 (principal values −1.74, −0.94 and −0.94)."]}, "run_times": {"this_calculation": ["Our DFT code, HSE06 single point (10 atoms, 16 k-points, spin-polarised): 15 s on 16 vCPUs (AMD EPYC).", "Our DFT code, HSE06 DFPT permittivity and Born charges with their ground state (10 atoms, 16 k-points, spin-polarised): 33 s on 16 vCPUs (AMD EPYC).", "Together these used 13 vCPU-minutes."]}}